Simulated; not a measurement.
{"formula": "KAuSe5", "space_group": "Ibam", "property": "spin–orbit splittings at the band edges", "method": {"name": "r²SCAN with spin–orbit coupling", "program": "dft", "known_error": "In our tests on 11 semiconductors with no atom heavier than tellurium, r²SCAN's split-off energies were typically 5% under the measured ones (in Carrier and Wei, arXiv:cond-mat/0403409), while its gaps are usually too narrow, and its spin splittings have had only one test against measurement (Sakano et al., arXiv:1205.3005)."}, "notes": ["The bands, and so the gap, were made self-consistent with spin–orbit coupling, with no atom moved.", "The crystal has an inversion, which with time reversal keeps every level twofold, so no band's spins are split.", "The remaining notes are on the crystal's structure and ground state.", "The gap in r²SCAN+rVV10 is typically 20 to 30% too narrow, by our tests."], "values": {"r²SCAN_gap_without_the_coupling_eV": 1.26, "r²SCAN_gap_with_the_coupling_eV": 1.24, "valence_top_at": "Γ", "conduction_bottom_at": "Γ", "valence_spin_splitting_meV": 0, "valence_spin_splitting_coefficient_α_eV_Å": 0, "conduction_spin_splitting_meV": 0, "conduction_spin_splitting_coefficient_α_eV_Å": 0}, "structure": {"cell": {"a": 8.509, "b": 11.302, "c": 16.48}, "sites": [["K", "4a", 0, 0, 0.25], ["K", "4d", 0.5, 0, 0], ["Au", "8g", 0, 0.3701, 0.25], ["Se", "8j", 0.0606, 0.1502, 0], ["Se", "16k", 0.2114, 0.3715, 0.1507], ["Se", "16k", 0.2262, 0.1693, 0.1138]], "relaxed_in": "r²SCAN+rVV10", "starting_structure": "a measured one from the Crystallography Open Database"}, "ground_state": {"method": "r²SCAN+rVV10", "program": "dft", "energy_above_hull_meV_per_atom": 17, "magnetic_order": "none"}, "notes_on_the_results": {"notes": ["Without the coupling, neither edge is a threefold level that lies clear of the other bands, so no split-off energy is given."]}, "run_times": {"this_property": ["r²SCAN single point (28 atoms, 16 k-points): 22 s on 4 vCPUs (AMD EPYC).", "r²SCAN single point (28 atoms, 72 k-points): 20 s on 16 vCPUs (AMD EPYC).", "r²SCAN single point with band energies, 2 runs (28 atoms, 16 k-points): 8 s (bands at 8 k-points) and 30 s (bands at 37 k-points) on 16 vCPUs (AMD EPYC).", "r²SCAN+SOC single point with band energies (28 atoms, 16 k-points, with a search for the band edges over many further k-points): 46 s on 16 vCPUs (AMD EPYC).", "Together these used 29 vCPU-minutes."]}}